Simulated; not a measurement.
{"formula": "Mg2Ir2Ge3", "space_group": "C2/m", "property": "relaxed structure and formation energy", "method": {"name": "r²SCAN", "program": "our DFT code", "known_error": "On alloys and other crystals with few anions or none in our tests, it missed measured formation enthalpies by 0.05 eV per atom and volumes by 1.5% on average. Its competing phases and elements may have used any of our builds. Put on one zero, their energies agreed within 0.13 meV per atom in nine of ten, but about one magnetic run in fifty ended in another state."}, "notes": ["A learned potential took the relaxation's first steps, and DFT finished it. No distortion of lower symmetry was looked for, except any that an order of spins or orbitals brings, so the crystal may be unstable against one.", "The values with spin–orbit coupling rest on a further run, with no atom moved. All the others leave it out. In our tests on six compounds, our DFT code and VASP differed by 0.01 eV per atom on average in the coupling's effect on the formation energy.", "The hull is built from a list of measured and predicted phases of these elements, in the same method. Most of those were relaxed by a learned potential and then loosely by DFT, which in a few left the potential's cell as it was.", "In our tests the cohesive energies of 22 transition metals missed by 0.4 eV per atom on average, and a compound carries its elements' errors in proportion.", "The states at the Fermi level are averaged over about 0.1 eV.", "A label such as Ge1 counts that element's sites, in the structure's order.", "The formation energy is relative to hcp Mg, fcc Ir and diamond Ge.", "Our list of phases has no other structure of this formula, so none was compared."], "structure": {"cell": {"a": 9.467, "b": 3.945, "c": 6.848, "beta": 113.05}, "sites": [["Mg", "4i", 0.3344, 0, 0.1878], ["Ir", "4i", 0.3708, 0, 0.7835], ["Ge", "2a", 0, 0, 0], ["Ge", "4i", 0.1254, 0, 0.4616]], "relaxed_in": "r²SCAN", "before_relaxation": {"source": "a calculated one from the Alexandria database", "space_group": "C2/m", "cell": {"a": 9.524, "b": 4.001, "c": 6.87, "beta": 112.6}, "sites": [["Mg", "4i", 0.333, 0, 0.1871], ["Ir", "4i", 0.3714, 0, 0.7829], ["Ge", "2a", 0, 0, 0], ["Ge", "4i", 0.1256, 0, 0.4611]]}}, "values": {"formation_energy_eV_per_atom": -0.396, "energy_above_hull_meV_per_atom": 59, "cohesive_energy_eV_per_atom": 4.58, "band_gap_eV": 0.0, "states_at_fermi_level_per_eV_per_atom": 0.26, "unenhanced_sommerfeld_coefficient_mJ_per_K2_per_mol_of_atoms": 0.61, "density_g_per_cm3": 9.19, "volume_Å3_per_atom": 16.81, "magnetic_order": "none", "formation_energy_with_spin_orbit_eV_per_atom": -0.382, "band_gap_with_spin_orbit_eV": 0.0, "states_at_fermi_level_with_spin_orbit_per_eV_per_atom": 0.26, "dimensions_of_bonding": 3, "is_polar": false, "nearest_neighbours_Å": {"Ir–Ge": 2.48, "Mg–Ir": 2.72}, "neighbours": {"Mg": "4 Ir (1 at 2.72, 2 at 2.83 and 1 at 2.92 Å), 8 Ge at 2.91 to 3.31 Å and 2 Mg at 3.14 Å", "Ir": "5 Ge (2 at 2.48, 1 at 2.50 and 2 at 2.60 Å), 4 Mg (1 at 2.72, 2 at 2.83 and 1 at 2.92 Å) and 1 Ir at 3.02 Å", "Ge1": "4 Ir at 2.48 Å, 2 Ge at 2.91 Å and 6 Mg (2 at 2.91 and 4 at 3.10 Å)", "Ge2": "3 Ir (1 at 2.50 and 2 at 2.60 Å), 4 Ge (1 at 2.62, 1 at 2.91 and 2 at 2.96 Å) and 5 Mg (2 at 3.01, 1 at 3.21 and 2 at 3.31 Å)"}, "lowest_mixture_of_other_formulas": [{"formula": "MgIrGe", "space_group": "Pnma", "share_of_atoms": 0.857, "formation_energy_eV_per_atom": -0.531, "structure_is_from": "OQMD"}, {"formula": "Ge", "share_of_atoms": 0.143}], "energy_above_that_mixture_meV_per_atom": 59}, "notes_on_the_results": {"notes": ["No moments survive from a start with parallel spins.", "Its electrons could fill whole bands, but these overlap the next by at least 1.73 eV."]}, "run_times": {"relaxation_and_ground_state": ["The learned potential PET-MAD, first guess at the structure, which DFT may not use (7 atoms): 10 s on 4 vCPUs (Intel Xeon).", "Our DFT code, r²SCAN single point, 3 runs (7 atoms): from 10 s (72 k-points, spin-polarised) to 18 s (288 k-points, spin-polarised, light settings) on 4 vCPUs, summing to 39 s.", "Our DFT code, r²SCAN single point (7 atoms, 810 k-points): 8 s on 16 vCPUs (AMD EPYC).", "Our DFT code, r²SCAN relaxation, 2 runs (7 atoms): 11 s (384 k-points, 6 steps) and 14 s (810 k-points, 4 steps) on 16 vCPUs (AMD EPYC).", "Our DFT code, r²SCAN single point with band energies (7 atoms, 400 k-points, bands at 514 k-points): 9 s on 16 vCPUs (AMD EPYC).", "Our DFT code, r²SCAN single point with density of states (7 atoms, 240 k-points, 1,920-point k-mesh for the density of states): 6 s on 16 vCPUs (AMD EPYC).", "Our DFT code, r²SCAN+SOC single point with density of states (7 atoms, 240 k-points, 1,920-point k-mesh for the density of states): 32 s on 16 vCPUs (AMD EPYC).", "Together these used 25 vCPU-minutes."]}}